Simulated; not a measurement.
{"formula": "HgS", "space_group": "P3_221", "property": "vacancy", "of": {"defect": "S vacancy", "charge": 0}, "method": {"name": "r²SCAN+rVV10 supercell, relaxed in a fixed cell", "program": "dft", "known_error": "In 25 pure metals the vacancy's energy was 0.3 eV from the measured one on average and up to 1.1 eV off, and five vacancies other than O's in compounds with a gap were 0.2 to 1.1 eV too low; no alloy or metallic compound was checked, and of magnetic compounds only two oxides, whose O vacancies were 0.3 and 0.9 eV too high."}, "notes": ["It is in a supercell of 60 atoms that repeats every 11.0 Å.", "In the compound the chemical potential of S is at most its element's, and wherever it is lower, the vacancy costs less by as much.", "Only the neutral defect was calculated, though in a crystal with a gap a charged one may cost less.", "The values leave out spin–orbit coupling.", "The remaining notes are on the crystal's structure and ground state.", "The gap in r²SCAN+rVV10 is typically 20 to 30% too narrow, by our tests."], "structure": {"cell": {"a": 4.161, "c": 9.533}, "sites": [["Hg", "3a", 0.277, 0, "2/3"], ["S", "3b", 0.5075, 0, "1/6"]], "relaxed_in": "r²SCAN+rVV10", "starting_structure": "a measured one from the Crystallography Open Database"}, "values": {"formation_energy_with_its_atom_put_in_its_element_eV": 1.36, "the_same_with_no_atom_moved_eV": 2.57, "element_as": "orthorhombic S₈ (space group Fddd)", "change_of_net_moment_muB": 0.0}, "ground_state": {"method": "r²SCAN+rVV10", "program": "dft", "energy_above_hull_meV_per_atom": 0, "magnetic_order": "none"}, "notes_on_the_results": {"notes": ["Relaxing moves the nearest atoms: 2 Hg by 0.48 Å inwards on average. The only distance that shortens by 0.4 Å or more, to under 3.6 Å, is Hg–Hg, from 3.75 to 2.69 Å.", "The crystal's gap in r²SCAN+rVV10 is 1.64 eV, and the vacancy leaves no level deep in it, and no free electrons or holes. Its filled levels lie in the valence band or near it, so any electrons that it frees have gone there.", "A learned potential (PET-OMat) gave DFT its first guess, and found no other low minimum by pushing the atoms around this vacancy. From the undistorted crystal, DFT reached the same energy."]}, "run_times": {"this_property": ["The learned potential PET-OMat, relaxations of a supercell with a vacancy (59 atoms, 1 defect position): 36 s on 16 vCPUs (Intel Xeon).", "r²SCAN+rVV10 relaxation in a fixed cell, 3 runs (8 k-points): from 6.5 min (60 atoms, 6 steps) to 17 min (59 atoms, 10 steps) on 16 vCPUs, summing to 31 min.", "r²SCAN+rVV10 single point, 6 runs (59 atoms): from 51 s (8 k-points) to 4.9 min (8 k-points, spin-polarised) on 16 vCPUs, summing to 13 min.", "r²SCAN+rVV10 single point, 2 runs (6 atoms): 10 s (80 k-points) and 15 s (180 k-points) on 4 vCPUs (AMD EPYC).", "Together these used 12 vCPU-hours.", "Its runs, timed or not, include those on the perfect crystal, but not any shared ones behind its element's energy."]}}